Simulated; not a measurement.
{"formula": "ZnTi6N4", "space_group": "Cmcm", "property": "surface energy and work function", "of": {"face": "(0 0 1)", "terminations": ["Ti, with N at 0.42 Å beneath it as cut", "ZnTi, with Ti at 1.63 Å beneath it as cut"]}, "method": {"name": "r²SCAN on a slab", "program": "dft", "known_error": "In our r²SCAN tests, work functions were 0.2 eV too low on average and up to 0.7 (37 faces of 16 crystals), and five elements' mean surface energies within 21% of measurement; compounds' are untested."}, "notes": ["The surface stress is rough: in our test on one face of a metal, it went from 0.8 to 1.9 N/m with the mesh and the thickness.", "The cut breaks 32.1 Ti–Ti (2.86 to 3.25 Å), 19.2 Zn–Ti (2.58 to 2.96 Å) and 6.4 Ti–N (2.10 Å) bonds per nm², for the two new faces together.", "The slab's two sides differ, so its energy and stress are their means, and any pair of numbers is in the order of the terminations.", "The slab is bare and stoichiometric. A learned potential (PET-OMat) chose its cut and starting positions, from which r²SCAN relaxed it, with its middle held. A reconstruction may have been missed, and no other thickness was tried."], "values": {"mean_surface_energy_J_per_m2": 2.18, "work_function_eV": [3.48, 4.12], "mean_tensile_surface_stress_averaged_over_directions_N_per_m": 4.2, "outer_atoms_move_out_from_slab_middle_A": [{"Ti": -0.04}, {"Ti": -0.17, "Zn": 0.38}]}, "structure": {"cell": {"a": 3.057, "b": 10.205, "c": 15.853}, "sites": [["Zn", "4c", 0, 0.1619, 0.25], ["Ti", "4a", 0, 0, 0], ["Ti", "4c", 0, 0.8605, 0.25], ["Ti", "8f", 0, 0.2791, 0.0792], ["Ti", "8f", 0, 0.464, 0.6474], ["N", "8f", 0, 0.0915, 0.6211], ["N", "8f", 0, 0.3619, 0.5395]], "relaxed_in": "r²SCAN", "starting_structure": "a calculated one from the Alexandria database", "slab": {"atoms": 22, "thickness_A": 15.9, "surface_cell": {"a": 3.06, "b": 5.33, "gamma": 73.3}}}, "ground_state": {"method": "r²SCAN", "program": "dft", "energy_above_hull_meV_per_atom": 25, "magnetic_order": "none"}, "run_times": {"this_property": ["The learned potential PET-OMat, first guess at the structure, which DFT may not use (22 atoms): 8 s on 4 vCPUs (AMD EPYC).", "The learned potential PET-OMat, screening and relaxations of candidate slabs, 4 runs: from 46 s (at most 200 atoms, 1 face) to 2.3 min (at most 112 atoms, 13 faces) on 16 vCPUs, summing to 5.6 min.", "r²SCAN relaxation in a fixed cell (110 atoms, 18 k-points, cell with vacuum, 8 steps): 14 s on one H100 GPU.", "r²SCAN relaxation in a fixed cell (110 atoms, 18 k-points, cell with vacuum, 5 steps): 3.1 min on 16 vCPUs (AMD EPYC).", "r²SCAN single point (110 atoms, 32 k-points, cell with vacuum): 10 s on one H100 GPU.", "r²SCAN single point, 2 runs (22 atoms): 1.8 min (928 k-points) and 5.8 min (990 k-points) on 4 vCPUs.", "r²SCAN single point (110 atoms, 32 k-points, cell with vacuum): 2.9 min on 16 vCPUs (AMD EPYC).", "r²SCAN relaxation in a fixed cell, 2 runs (cell with vacuum): 2.2 min (22 atoms, 84 k-points, 7 steps) and 2.4 min (66 atoms, 36 k-points, 5 steps) on 16 vCPUs (Intel Xeon).", "r²SCAN single point, 3 runs: from 35 s (22 atoms, 936 k-points) to 2.9 min (66 atoms, 72 k-points, cell with vacuum) on 16 vCPUs, summing to 5.6 min.", "Together these used 6.3 vCPU-hours and 24 s of an H100.", "These runs were for 4 cuts of its faces together."]}}